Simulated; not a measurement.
{"formula": "PtTe2", "space_group": "P-3m1", "property": "dilute substitutional solute", "of": {"solute": "Ta"}, "method": {"name": "r²SCAN+rVV10 supercell, relaxed in a fixed cell and corrected for its strain", "program": "dft", "known_error": "In pure non-magnetic metals, plain r²SCAN missed 22 measured heats of solution by 0.13 eV on average and up to 0.5, 32 changes of volume by 0.6 Å³ and up to 3.8, with transition metals' the worst, and 18 bindings with a vacancy by 0.07 eV and up to 0.2, and all three heats at saturation were 0.3 to 0.7 eV too high; no compound was checked."}, "notes": ["One atom of Ta took the place of one of Pt or Te in a supercell of 54 atoms that repeats every 12.1 Å, and the atoms were relaxed in the fixed cell. Each of two unlike sites was calculated.", "The values leave out spin–orbit coupling."], "caution": "Some of these results are doubtful; see the notes after them.", "values": {"replaces": "Pt", "heat_of_solution_from_its_element_eV": 0.17, "chemical_potential_of_the_replaced_atom_for_that_heat_from_its_element_eV": -1.28, "heat_of_solution_at_saturation_eV": 1.46, "change_of_volume_Å3_per_solute_atom": 6.0, "solute_moment_μB": 0.7}, "structure": {"cell": {"a": 4.041, "c": 5.301}, "sites": [["Pt", "1a", 0, 0, 0], ["Te", "2d", "1/3", "2/3", 0.2569]], "relaxed_in": "r²SCAN+rVV10", "starting_structure": "a measured one from the Crystallography Open Database"}, "ground_state": {"method": "r²SCAN+rVV10", "program": "dft", "energy_above_hull_meV_per_atom": 0, "magnetic_order": "none"}, "notes_on_the_results": {"notes": ["Its heat of solution on Pt is 0.17 eV, counted from bcc Ta (space group Im-3m). That is for the growth of the host that favours the solute most, with a chemical potential, counted from the element at 0 K, of −1.28 eV for Pt, in equilibrium with elemental Te. The heat would be 1.07 eV on Te, in the growth that favours each. So those differences needn't be site preferences. The Ta prefers the site of Pt to that of Te by 1.38 eV where the host is grown poorest in Pt, and the site of Te to that of Pt by 0.07 eV where it is poorest in Te. At saturation the heat on Pt is 1.46 eV, with chemical potentials, counted from the elements at 0 K, of −0.82 eV for Ta and −0.81 eV for Pt, in equilibrium with solid TaTe₂ from the Materials Project. The higher the heat at saturation, the less dissolves.", "With the Ta on Pt, relaxing moves the nearest atoms: 6 Te by 0.07 Å outwards. The Ta stays on the site, and as nearest neighbours has 6 Te at 2.77 Å. By the cell's stress and the host's bulk modulus, each atom of Ta would swell the crystal by 6.0 Å³, or 24% of a mean atom's volume. The Ta has a moment of 0.73 μB. A real solute's may fluctuate or be screened, which this calculation can't show, and its size and heat depend on it. The cell has a net moment of 1.34 μB, along the solute's.", "On Te the Ta would change the volume by −1.6 Å³, has next to no moment, and has 3 Pt at 2.51 to 2.59 Å.", "No site between the atoms was calculated. Each cell was relaxed again after the Ta had been pushed 0.3 Å off its place, so that no symmetry could hold it. That lowered the cell's energy by 0.03 eV for the lone Ta on Te, and the results above are for that form. A lower form may still have been missed. Zero-point motion and the entropy of vibrations are left out."]}, "run_times": {"this_property": ["Choice of a supercell: 4 s on 16 vCPUs (AMD EPYC).", "r²SCAN+rVV10 single point, 3 runs (3 atoms, 2,250 k-points): 11 to 14 s each on 4 vCPUs (AMD EPYC), summing to 38 s.", "r²SCAN+rVV10 single point, 6 runs (54 atoms): from 42 s (16 k-points, spin-polarised) to 5.7 min (5×5×5 k-mesh) on 16 vCPUs (AMD EPYC), summing to 14 min.", "r²SCAN+rVV10 relaxation in a fixed cell, 9 runs (54 atoms, 16 k-points): from 26 s (4 steps) to 6.7 min (spin-polarised, 9 steps) on 16 vCPUs (AMD EPYC), summing to 22 min.", "Together these used 9.5 vCPU-hours.", "Its runs, timed or not, include those on the perfect crystal, but not any shared ones behind its elements' energies and its competing phases."]}}